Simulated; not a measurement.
{"formula": "SrZrTeO6", "space_group": "P312", "property": "lattice thermal conductivity", "of": {"temperature_K": 300}, "method": {"name": "the phonons' Boltzmann equation with three-phonon, four-phonon and isotope scattering, and wave-like tunnelling between branches, on forces from r²SCAN", "program": "The DFT code, phono3py 4.13 and FourPhonon 1.3, with our own scripts for the force constants", "known_error": "In our test of r²SCAN near 300 K on 44 crystals that are bonded in three dimensions, it lay typically 13% above single crystals' measured values and 50% above polycrystals', and one in ten was off by a factor of 2."}, "notes": ["The crystal is taken as perfectly ordered, and any mixing of its elements on one kind of site, as in a solid solution, would usually lower the conductivity, and greatly if their masses differ widely.", "The conductivity is a mean over directions, for the perfect lattice as it is at 0 K, whether or not that survives to this temperature.", "The force constants were fitted to the forces in 158 randomly displaced supercells, with Born charges found by perturbation theory with r²SCAN.", "The strongest bonds set the cubic forces' share, which says little of a loosely held atom.", "The carriers' medians are weighted by the heat that each mode carries, and that of the free path needn't be the product of the other two. These medians follow whichever modes still carry the heat, so more scattering can raise them.", "Branches are counted from the lowest at each wavevector.", "The phonons' mesh has 1,331 wavevectors, and a listed mode's share of the heat is that of all its equivalent wavevectors together. The modes nearest Γ also stand for the longer waves that the mesh misses, so their shares, and those of the lowest frequencies, depend on the mesh.", "Tunnelling between branches is in the conductivity, and is left out of the shares of the heat and of the medians.", "Wavevectors q are in the reciprocal axes of the conventional cell.", "The values leave out spin–orbit coupling.", "The remaining notes are on the crystal's structure and ground state.", "The gap in r²SCAN is typically 20 to 30% too narrow, by our tests."], "structure": {"cell": {"a": 5.414, "c": 5.272}, "sites": [["Sr", "1a", 0, 0, 0], ["Zr", "1d", "1/3", "2/3", 0.5], ["Te", "1f", "2/3", "1/3", 0.5], ["O", "6l", 0.3885, 0.0238, 0.7062]], "relaxed_in": "r²SCAN", "starting_structure": "a calculated one, made by putting other elements into a structure from the Materials Project or the Crystallography Open Database and relaxing it with the learned potential PET-OMat"}, "values": {"conductivity_W_per_m_K": 5.2, "conductivity_by_axis_W_per_m_K": {"a": 6.0, "b": 6.0, "c": 3.4}, "isotopically_pure_conductivity_W_per_m_K": 5.2, "conductivity_in_100_nm_grains_W_per_m_K": 3.7, "conductivity_by_axis_within_one_100_nm_grain_W_per_m_K": {"a": 4.3, "b": 4.3, "c": 2.5}, "frequency_below_which_heat_is_carried_in_100_nm_grains_cm-1": {"50%": 72, "90%": 242}, "percent_of_heat_by_the_lowest_three_branches_in_100_nm_grains": 75, "lattice_thermal_diffusivity_mm2_per_s": 2.5, "isochoric_heat_capacity_MJ_per_m3_K": 2.1, "heat_carriers": {"median_free_path_nm": 25, "median_speed_km_per_s": 2.5, "median_lifetime_ps": 10.0, "percent_of_heat_capacity_that_carries_half_the_heat": 1.6}, "frequency_below_which_heat_is_carried_cm-1": {"50%": 65, "90%": 170}, "percent_of_heat_by_frequency_cm-1": {"0 to 50": 36, "50 to 100": 44, "100 to 150": 7, "150 to 200": 4, "200 to 250": 2, "250 to 300": 3, "over 300": 4}, "percent_of_heat_by_branch": {"1": 24, "2": 27, "3": 31, "4": 3, "5": 1, "6": 1, "7 to 27": 14}, "modes_that_carry_the_most_heat": [{"branch": 3, "at": "q = (1/11, 0, 0)", "equivalent_wavevectors": 6, "frequency_cm-1": 43, "speed_km_per_s": 6.5, "lifetime_ps": 34, "percent_of_heat": 7.2}, {"branch": 3, "at": "q = (1/11, 0, 1/11)", "equivalent_wavevectors": 12, "frequency_cm-1": 49, "speed_km_per_s": 5.9, "lifetime_ps": 16, "percent_of_heat": 4.5}, {"branch": 1, "at": "q = (1/11, 0, 1/11)", "equivalent_wavevectors": 12, "frequency_cm-1": 24, "speed_km_per_s": 2.8, "lifetime_ps": 40, "percent_of_heat": 2.7}, {"branch": 2, "at": "q = (1/11, 0, 1/11)", "equivalent_wavevectors": 12, "frequency_cm-1": 26, "speed_km_per_s": 3.3, "lifetime_ps": 25, "percent_of_heat": 2.3}, {"branch": 3, "at": "q = (1/11, 1/11, 0)", "equivalent_wavevectors": 6, "frequency_cm-1": 72, "speed_km_per_s": 6.1, "lifetime_ps": 14, "percent_of_heat": 2.0}, {"branch": 3, "at": "q = (0, 0, 1/11)", "equivalent_wavevectors": 2, "frequency_cm-1": 25, "speed_km_per_s": 4.2, "lifetime_ps": 54, "percent_of_heat": 1.6}, {"branch": 3, "at": "q = (2/11, 0, 1/11)", "equivalent_wavevectors": 12, "frequency_cm-1": 84, "speed_km_per_s": 5.1, "lifetime_ps": 8.7, "percent_of_heat": 1.5}, {"branch": 3, "at": "q = (2/11, 0, 0)", "equivalent_wavevectors": 6, "frequency_cm-1": 83, "speed_km_per_s": 6.0, "lifetime_ps": 12, "percent_of_heat": 1.5}], "heat_capacity_weighted_anharmonic_linewidth_percent_of_frequency": 1.5, "cubic_forces_at_classical_thermal_displacements_percent_of_harmonic": 14, "four_phonon_percent_of_heat_carrying_phonons_scattering": 6, "tunnelling_percent_of_conductivity": 3}, "ground_state": {"method": "r²SCAN", "program": "dft", "energy_above_hull_meV_per_atom": 25, "magnetic_order": "none"}, "notes_on_the_results": {"notes": ["The conductivity would be 6% higher without four-phonon scattering, and 1% higher in the relaxation-time approximation.", "Our own correction for the longest sound waves, which phono3py's mesh samples poorly, gives 10% of the conductivity.", "The grains' walls are taken to scatter every phonon. The conductivity in grains includes 0.16 W/(m K) of tunnelling, which was calculated again with the walls' scattering added to the modes' widths. The values by axis within one grain include tunnelling.", "By the fitted force constants, the lowest optical mode at Γ is 93 cm⁻¹, moving the atoms mostly along c, with 33% of its kinetic energy on Zr, 31% on Te, 22% on O and 14% on Sr; and the lowest mode of the waves that double the cell, at L, is 40 cm⁻¹, with 46% of its kinetic energy on Sr, 27% on Zr, 15% on O and 12% on Te. A mode can be low because its atoms are heavy, so these shares needn't show which atom is held most loosely.", "A separate calculation of its harmonic spectrum, by frozen waves, found no imaginary mode at its own wavevectors."]}, "run_times": {"this_property": ["Drawing of randomly displaced supercells: 2 s on 4 vCPUs (AMD EPYC).", "r²SCAN single point, 162 runs: from 6 s (27 atoms, 12 k-points) to 70 s (45 atoms, 2×2×2 k-mesh) on 4 vCPUs, summing to 44 min.", "r²SCAN DFPT permittivity and Born charges with their ground state (9 atoms, 81 k-points, further k-points of its own for the field's response): 31 s on 4 vCPUs (Intel Xeon).", "phono3py and FourPhonon, phonon Boltzmann transport with three-phonon scattering and randomly sampled four-phonon processes, after a fit of force constants to given forces (9 atoms, 1,331 three-phonon q-points): 4.8 min on 16 vCPUs (AMD EPYC).", "Together these used 4.2 vCPU-hours."]}}